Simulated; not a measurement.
{"material": "amorphous Mg₀.₇Y₀.₃O₁.₁₅ on 4H-SiC", "family": "amorphous insulators on GaN and silicon carbide", "design": {"channel": "4H-SiC", "host": "Mg", "guest": "Y", "share": 0.3, "nitrogen": 0}, "what": "band alignment of amorphous Mg₀.₇Y₀.₃O₁.₁₅ on 4H-SiC(0001)", "method": "The line-up is the mean of 10 stacks in r²SCAN, and the insulator's edges are the median of 6 vibrating cells in dielectric-dependent PBE0. All were quenched with the learned potential PET-MAD. The channel's edges are HSE06's, with spin–orbit coupling. The code is our DFT code, but for the channel's lattice and spin–orbit shift and the permittivity, which are VASP's. The interfaces are abrupt, with no interlayer. A stack has a gap if r²SCAN gives it over 0.3 eV at its one k-point. The others are averaged in, and the barriers are unsound if they are the majority. The optical permittivity is from r²SCAN in VASP.", "check_against_measurements": {"summary": "Barriers for holes were compared with 18 photoemission values from three groups, mostly of simple oxides on GaN. A change of insulator within one group's values was 0.63 eV off, against 1.03 eV for predicting no change, but among the metal oxides alone it was hardly better than predicting no change. Barriers for electrons failed the same check (1.6 eV off, no better than no change), and oxynitrides, the interface's own dipole and the other properties are unchecked.", "properties": {"barrier for holes": {"bar": "missed, with an error in a change of 0.63 eV, where 0.5 was allowed and predicting no change gives 1.03", "least_change_taken_as_resolved": "0.65 eV"}}, "failed": {"barrier for electrons": "an error in a change of 1.63 eV, against a bar of 0.50 and 1.60 for predicting no change"}}, "known_limit": "Against 12 measured cases on GaN and SiC, ten of this method's conduction edges were within about 0.8 eV, as often high as low. MgO's was about 3 eV too low, and that of an oxide of Al and Ti 1.5 eV too high. So a change in the barrier for electrons between insulators was no better than predicting none.", "caveats": ["By our own rule, a cell is partly crystallised if its cations' strongest Bragg peak is over half a perfect crystal's. Glassy ones have 0.15 to 0.4 of it, and some lie between.", "The hybrid's gaps of these glasses can miss those of real films by about 2 eV either way. Silica's is 9.9 eV against a measured 8.9 (Afanas'ev and Stesmans, 2000), and MgO's barriers on GaN are 2.3 eV for holes and 0.1 for electrons, against a measured 1.2 and 2.8 (Supardan and colleagues, 2019)."], "why_null": "On GaN, this method put the conduction edge about 3 eV too low for MgO, and 1.5 eV too high for an oxide of Al and Ti, so it gives no barrier for electrons for insulators like those.", "percent_of_stacks_with_a_gap": 100.0, "channel_gap_ev": 3.137, "values": {"electron_barrier_ev": null, "hole_barrier_ev": 2.642, "insulator_gap_ev": 5.674, "density_g_cm3": 3.701, "optical_permittivity": 3.216}, "standard_errors_of_sampling": {"electron_barrier_ev": null, "hole_barrier_ev": 0.104, "insulator_gap_ev": 0.057, "density_g_cm3": 0.022, "optical_permittivity": 0.014}, "partly_crystallised_but_counted_with_the_rest": {"stacks": "0 of 10", "cells_of_the_glass": "0 of 6"}, "definitions": "The barrier for holes is the channel's valence edge less the insulator's, and that for electrons is the insulator's conduction edge less the channel's. By our own rule, the glass's valence edge passes over one filled level for every 20 anions, which in oxides usually puts it 0.2 to 0.7 eV under the highest, and with nitrogen can put it further. Its conduction edge passes over up to as many empty levels that are spread over fewer than ten atoms.", "run_times": ["r²SCAN and HSE06 on the channel's crystal in our DFT code (8 atoms): 8 s on 16 vCPUs (Intel Xeon).", "melt, quench and vibrations of the glass with PET-MAD, 6 runs (116 atoms): 1,567 to 2,259 s each on 4 vCPUs (AMD EPYC).", "r²SCAN relaxation of the glass in our DFT code, 6 runs (116 atoms): 139 to 597 s each on 16 vCPUs (AMD EPYC, Intel Xeon).", "levels of the glass in our DFT code, once with HSE06 and twice with dielectric-dependent PBE0, 6 runs (116 atoms): 293 to 658 s each on 16 vCPUs (AMD EPYC, Intel Xeon).", "melt and quench of the insulator on the channel with PET-MAD, 10 runs (294 atoms): 910 to 2,011 s each on 16 vCPUs (AMD EPYC, Intel Xeon).", "r²SCAN relaxation of the stack in our DFT code, 10 runs (390 atoms): 191 to 438 s each on 16 vCPUs (AMD EPYC, Intel Xeon)."]}